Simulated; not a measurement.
{"formula": "Sc5Pd4Al", "space_group": "P4/mmm", "property": "relaxed structure and formation energy", "method": {"name": "r²SCAN", "program": "dft", "known_error": "On alloys and other crystals with few anions or none in our tests, it missed measured formation enthalpies by 0.05 eV per atom and volumes by 1.5% on average. Its competing phases and elements may have used any of our builds. Put on one zero, their energies agreed within 0.13 meV per atom in nine of ten, but about one magnetic run in fifty ended in another state."}, "notes": ["A learned potential took the relaxation's first steps, and DFT finished it. No distortion of lower symmetry was looked for, except any that an order of spins or orbitals brings, so the crystal may be unstable against one.", "The hull is built from a list of measured and predicted phases of these elements, in the same method. Most of those were relaxed by a learned potential and then loosely by DFT, which in a few left the potential's cell as it was.", "In our tests the cohesive energies of 22 transition metals missed by 0.4 eV per atom on average, and a compound carries its elements' errors in proportion.", "The states at the Fermi level are averaged over about 0.1 eV.", "A label such as Sc1 counts that element's sites, in the structure's order.", "The formation energy is relative to hcp Sc (ferromagnetic in r²SCAN, unlike the real metal; the moments lower that metal by about 40 meV per Sc atom), fcc Pd (ferromagnetic in r²SCAN, unlike the real metal; the moments lower that metal by about 10 meV per Pd atom) and fcc Al.", "Our list of phases has no other structure of this formula, so none was compared."], "values": {"formation_energy_eV_per_atom": -0.822, "energy_above_hull_meV_per_atom": 11, "cohesive_energy_eV_per_atom": 4.84, "band_gap_eV": 0.0, "states_at_fermi_level_per_eV_per_atom": 0.61, "unenhanced_sommerfeld_coefficient_mJ_per_K2_per_mol_of_atoms": 1.44, "density_g_per_cm3": 6.18, "volume_Å3_per_atom": 18.2, "magnetic_order": "none", "dimensions_of_bonding": 3, "is_polar": false, "nearest_neighbours_Å": {"Sc–Pd": 2.81, "Sc–Al": 2.94}, "neighbours": {"Sc1": "8 Pd at 2.87 Å and 6 Sc (2 at 3.29 and 4 at 3.30 Å)", "Sc2": "8 Pd (4 at 2.85 and 4 at 2.89 Å) and 6 Sc (1 at 3.26, 1 at 3.29 and 4 at 3.30 Å)", "Sc3": "4 Pd at 2.81 Å, 4 Al at 2.94 Å and 6 Sc (1 at 3.26, 4 at 3.30 and 1 at 3.57 Å)", "Pd1": "8 Sc (4 at 2.85 and 4 at 2.87 Å) and 6 Pd (4 at 3.30, 1 at 3.32 and 1 at 3.33 Å)", "Pd2": "8 Sc (4 at 2.81 and 4 at 2.89 Å), 5 Pd (4 at 3.30 and 1 at 3.33 Å) and 1 Al at 3.35 Å", "Al": "8 Sc at 2.94 Å, 4 Al at 3.30 Å and 2 Pd at 3.35 Å"}, "lowest_mixture_of_other_formulas": [{"formula": "ScPd", "space_group": "Pm-3m", "share_of_atoms": 0.486, "formation_energy_eV_per_atom": -0.908, "structure_is_from": "the Materials Project"}, {"formula": "Sc2Pd", "space_group": "Fd-3m", "share_of_atoms": 0.257, "formation_energy_eV_per_atom": -0.662, "structure_is_from": "the Materials Project"}, {"formula": "Sc6Pd5Al7", "space_group": "P6_3/mcm", "share_of_atoms": 0.257, "formation_energy_eV_per_atom": -0.864, "structure_is_by_analogy": true}], "energy_above_that_mixture_meV_per_atom": 11}, "structure": {"cell": {"a": 3.303, "c": 16.677}, "sites": [["Sc", "1a", 0, 0, 0], ["Sc", "2g", 0, 0, 0.1974], ["Sc", "2g", 0, 0, 0.393], ["Pd", "2h", 0.5, 0.5, 0.0996], ["Pd", "2h", 0.5, 0.5, 0.2992], ["Al", "1d", 0.5, 0.5, 0.5]], "relaxed_in": "r²SCAN", "before_relaxation": {"source": "a calculated one from the Alexandria database", "space_group": "P4/mmm", "cell": {"a": 3.299, "c": 16.907}, "sites": [["Sc", "1a", 0, 0, 0], ["Sc", "2g", 0, 0, 0.1986], ["Sc", "2g", 0, 0, 0.395], ["Pd", "2h", 0.5, 0.5, 0.1001], ["Pd", "2h", 0.5, 0.5, 0.2997], ["Al", "1d", 0.5, 0.5, 0.5]]}}, "notes_on_the_results": {"notes": ["The relaxed crystal is itself among the listed phases, one from Alexandria.", "No lower state came from starting with parallel spins."]}, "run_times": {"relaxation_and_ground_state": ["The learned potential PET-MAD, first guess at the structure, which DFT may not use (10 atoms): 17 s on 4 vCPUs (AMD EPYC).", "r²SCAN single point, 5 runs (10 atoms): from 9 s (256 k-points, light settings) to 16 s (256 k-points, spin-polarised, light settings) on 4 vCPUs (AMD EPYC), summing to 66 s.", "r²SCAN relaxation, 2 runs (10 atoms, 4 steps): 10 s (256 k-points) and 12 s (484 k-points) on 16 vCPUs (AMD EPYC).", "r²SCAN single point with band energies (10 atoms, 288 k-points, bands at 141 k-points): 13 s on 16 vCPUs (AMD EPYC).", "Together these used 15 vCPU-minutes."]}}